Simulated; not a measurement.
{"formula": "NbRh3", "space_group": "Pm-3m", "property": "relaxed structure and ground state", "method": {"name": "r²SCANh", "program": "dft", "in_general": "The crystal is relaxed with density functional theory in a plane-wave PAW code, using r²SCANh, a hybrid of r²SCAN with a tenth of exact exchange, with spin. DFT starts from a learned potential's guess (PET-MAD or PET-OMat) where that lies near the starting structure, and from the starting structure too where the guess goes far. A few collinear magnetic orders are tried wherever a moment survives, and the relaxation keeps the starting symmetry unless such an order lowers it. All this is at 0 K, for perfectly ordered crystals, without zero-point energy, spin–orbit coupling, a Hubbard U or long-range dispersion forces. Here r²SCAN relaxes each crystal first and searches its magnetic orders. r²SCANh then relaxes it again on a coarser k-mesh, and its energy is corrected to the usual mesh by the change that r²SCAN shows between the two. That leaves an error of about 2 meV per atom in an insulator, and up to 20 in a metal. Where both functionals give a crystal no moments and a gap of over 0.15 eV, and r²SCAN shows that the coarser mesh displaces its structure, that is corrected in the same way."}, "notes": ["r²SCANh began from r²SCAN's result, and ran on a coarser k-mesh. Its energy is corrected to the usual mesh by the change that r²SCAN shows between the two, which in a metal leaves it uncertain by 5 to 20 meV per atom."], "structure": {"cell": {"a": 3.853}, "sites": [["Nb", "1a", 0, 0, 0], ["Rh", "3c", 0, 0.5, 0.5]], "relaxed_in": "r²SCANh", "starting_structure": "a measured one from the Crystallography Open Database", "before_relaxation": {"space_group": "Pm-3m", "cell": {"a": 3.857}, "sites": [["Nb", "1a", 0, 0, 0], ["Rh", "3c", 0, 0.5, 0.5]]}}, "values": {"volume_Å3_per_atom": 14.3, "density_g_per_cm3": 11.66, "formation_energy_eV_per_atom": -0.659, "band_gap_eV": 0.0, "magnetic_order": "none"}, "measured": ["Measured at an unlisted temperature: a = 3.857 Å (Transactions of the Metallurgical Society of AIME 230, 1250, 1964; COD 1539040). The relaxed volume is 0.3% smaller."], "notes_on_the_results": {"notes": ["Relaxed NbRh₃: space group Pm-3m, 4 atoms in the primitive cell, 14.30 Å³ per atom, 11.66 g/cm³", "Neighbours: Nb has 12 Rh at 2.72 Å [cuboctahedron]. Rh has 4 Nb at 2.72 Å and 8 Rh at 2.72 Å [cuboctahedron]. The shortest Nb–Nb distance is 3.85 Å.", "Formation energy: −0.659 eV per atom, from bcc Nb (space group Im-3m) and fcc Rh (space group Fm-3m).", "Magnetism: no moments. No lower state with moments came from a search in r²SCAN, or from a start with high spins in r²SCANh.", "r²SCAN had relaxed the crystal to 14.45 Å³ per atom.", "Band gap (r²SCANh): none, so it is a metal."]}, "run_times": {"this_calculation": ["r²SCAN single point, 6 runs (4 atoms): from 2 s (9×9×9 k-mesh, light settings) to 11 s (9×9×9 k-mesh, spin-polarised, light settings) on 4 vCPUs, summing to 32 s.", "r²SCAN relaxation, 2 runs (4 atoms, 4 steps): 12 s (686 k-points) and 45 s (3,456 k-points) on 4 vCPUs (Intel Xeon).", "r²SCANh single point, 3 runs (4 atoms, 500 k-points): from 25 s to 59 s (spin-polarised) on 16 vCPUs, summing to 2.1 min.", "r²SCANh relaxation (4 atoms, 500 k-points, 4 steps): 47 s on 16 vCPUs (AMD EPYC).", "Together these used 53 vCPU-minutes."]}}